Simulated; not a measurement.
{"formula": "VW8", "space_group": "I4/mmm", "property": "plasma frequency and Fermi velocity", "method": {"name": "r²SCAN", "program": "The DFT code and BoltzTraP2 26.3.1", "known_error": "In our tests on 28 metals, its plasma frequencies missed the measured ones by 13% in the median and were mostly too high, most of all in the magnets Fe and FeSn, at 1.7 and 2.6 times the measured."}, "notes": ["BoltzTraP2 interpolated the bands from 7017 irreducible k-points. The sums over the Fermi surface are at 300 K, without spin–orbit coupling. The plasma frequency is Drude's, unscreened. All electrons are taken to have one mean free path λ, which isn't calculated. Correlations that make electrons heavier are left out."], "values": {"plasma_frequency_eV": 6.75, "rms_fermi_velocity_1e5_m_per_s": 8.71, "resistivity_times_mean_free_path_1e-16_ohm_m2": 9.9, "lowest_plasma_frequency_eV": 6.69, "highest_plasma_frequency_eV": 6.87, "resistivity_times_mean_free_path_along_best_axis_1e-16_ohm_m2": 9.52, "resistivity_times_mean_free_path_along_worst_axis_1e-16_ohm_m2": 10.1}, "structure": {"cell": {"a": 9.447, "c": 3.151}, "sites": [["V", "2a", 0, 0, 0], ["W", "8h", 0.3347, 0.3347, 0], ["W", "8i", 0.3321, 0, 0]], "relaxed_in": "r²SCAN", "starting_structure": "a calculated one from the Open Quantum Materials Database"}, "ground_state": {"method": "r²SCAN", "program": "dft", "energy_above_hull_meV_per_atom": 4, "magnetic_order": "none"}, "notes_on_the_results": {"notes": ["The plasma frequency is 6.69 eV in the ab plane and 6.87 along c, with a root mean square of 6.75.", "The resistivity times λ is 10.1 × 10⁻¹⁶ Ω m² in the ab plane and 9.52 along c, with a harmonic mean of 9.90."]}, "run_times": {"this_property": ["r²SCAN single point with band energies (9 atoms, 375 k-points, bands at 78 k-points): 17 s on 4 vCPUs (AMD EPYC).", "r²SCAN single point with band energies, 16 runs (9 atoms, 375 k-points): from 7 s (bands at 159 k-points) to 37 s (bands at 1,169 k-points) on 16 vCPUs, summing to 5.0 min.", "BoltzTraP2, band interpolation and Boltzmann transport, 5 runs (9 atoms): from 20 s (11 bands, 78 irreducible k-points) to 80 s (11 bands, 2,418 irreducible k-points) on 4 vCPUs (Intel Xeon), summing to 3.0 min.", "BoltzTraP2, band interpolation and Boltzmann transport (9 atoms, 11 bands, 7,017 irreducible k-points): 3.8 min on 32 vCPUs (Intel Xeon).", "Together these used 3.6 vCPU-hours."]}}